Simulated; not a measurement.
{"formula": "YAgSe2", "space_group": "P-42_1m", "property": "second-order optical susceptibility", "method": {"name": "r²SCAN perturbation theory to third order, for the electrons at low frequency with the ions held", "program": "The DFT code, with our own scripts for the figures over directions", "known_error": "In our tests on CdTe, ZnGeP₂, GaAs and ZnO, whose gaps in r²SCAN are under 1.5 eV, the largest entries were 1.2, 1.2, 1.35 and 3.2 times those measured with infrared light (ZnO's by Zu et al., arXiv:2304.14532), and a smaller entry was far rougher."}, "notes": ["The response has local fields but no excitons, and keeps r²SCAN's own gap, which is about 1.4 eV on its k-mesh, though a mesh can miss the band edges.", "d is half of χ⁽²⁾, in Voigt's notation with x, y and z along a, b and c. Symmetry, and Kleinman's at low frequency, gives the entries that aren't listed, and all change sign in the inverted crystal.", "A powder's d is Kurtz and Perry's root mean square over orientations, which ignores phase matching. The largest d is a size, without its sign.", "The remaining notes are on the crystal's structure and ground state.", "r²SCAN puts Cu's and Ag's filled d levels too high, so such a compound's gap is typically 0.6 to 1.1 eV too narrow, and can close."], "structure": {"cell": {"a": 6.781, "c": 4.281}, "sites": [["Ag", "2a", 0, 0, 0], ["Y", "2c", 0, 0.5, 0.2171], ["Se", "4e", 0.2015, 0.7015, 0.7245]], "relaxed_in": "r²SCAN", "starting_structure": "a calculated one from the Alexandria database"}, "values": {"powder_d_pm_per_V": 2.92, "largest_d_with_pump_and_harmonic_polarised_alike_pm_per_V": 3.99, "light_polarised_for_that_d": "at θ = 55° from z and φ = 45° from x", "d_pm_per_V": {"d14": -3.45}, "refractive_indices_for_light_polarised": {"across c": 2.841, "along c": 2.714}, "miller_ratio_pm_per_V": 0.009}, "ground_state": {"method": "r²SCAN", "program": "dft", "energy_above_hull_meV_per_atom": 0, "magnetic_order": "none"}, "notes_on_the_results": {"notes": ["Miller's ratio is the powder's d over the cube of the mean linear susceptibility. The run bounds its own numerical error at 0.01 pm/V in an entry of d."]}, "run_times": {"this_property": ["r²SCAN DFPT Raman tensors and χ⁽²⁾ with their ground state (8 atoms, 96 k-points, 360-point k-mesh for the density and further k-points of its own for the field's response): 1.7 min on 16 vCPUs (AMD EPYC)."]}}